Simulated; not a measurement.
{"series": "on β-Si₃N₄(0001) with 6.0 NH₂ and 6.0 NH per nm²: first SiCl₄ binds at N–H and loses Cl as HCl; then NH₃ replaces the grafted group's Cl with NH₂, releasing HCl (three times); and in this step a precursor of Si binds at the grafted group's N–H and loses Cl as HCl", "what_changes": "the rest of the precursor", "about": "These values are gathered from the members' own records, and the series may have further members that aren't given here. A pair of members is compared in the methods that have both. The methods disagree on it if two put it in opposite orders, each by more than any stated margin, and it's otherwise too close to tell if one is within that margin. Signs are counted likewise. A percentage is null where the mean size is within the margin. Agreement between methods doesn't show that they're right.", "quantities": [{"quantity": "the adsorption energy, in eV", "methods_and_checks": ["Plane-wave PAW DFT on slabs in VASP 6.6.1, with no zero-point terms. A learned potential proposed the structures, r²SCAN+rVV10 converged them, and any other method is a single point on those. This sort of step missed our check against measurements. Against 4 measured apparent activation energies, of silanes with silica's OH and of water with Al–CH₃, with zero-point terms added, r²SCAN+rVV10 was off by 0.27 eV on average (31% of their mean size), and too low in 2. On the same structures the error was 0.26 eV (30%) in HSE06-D3(BJ), 0.28 eV (33%) in rev-vdW-DF2, 0.48 eV (56%) in RPBE. Of 5 differences over 0.3 eV between those cases, r²SCAN+rVV10 had the right sign in 3, and was off by 0.45 eV (55%) on average. One reference was measured in supercritical CO₂, and one is our slope through two measured rates. No barrier of a metal precursor, or on a nitride, was checked. As a rough test of energies, one molecule's ligand exchanges in r²SCAN+rVV10 released this share of a whole cycle's measured heat, which includes the film's condensation: 72% for Al₂O₃. These checks, and any counts of repeated searches, are from calculations in our DFT code, another code. On our DFT code's structures for 81 cases, VASP's barriers and energies differed from that code's by a mean 0.016 eV in r²SCAN+rVV10 (1.4% of their mean size), by 0.009 eV or less in HSE06-D3(BJ) and RPBE (under 1%), and by 0.031 eV in rev-vdW-DF2 (3%). In the 38 quickest of 64 cases that were repeated whole, r²SCAN+rVV10's values differed by a median 0.013 eV (1%). But three of those searches ended with another path or site, and had values up to fourfold, or 1.5 eV, apart. RPBE has no dispersion term, so can put a state that dispersion binds, as it does a large adsorbed molecule, far too high. The methods' agreement is therefore also counted without it. A value “on a cluster” is a hybrid's on the slab, corrected to the named method on a cluster that is cut from it, and so isn't independent of that hybrid's."], "members": [{"member": "SiH₂Cl₂", "note": "Its own record lists a doubt.", "r²SCAN+rVV10": -0.85, "CCSD(T) on a cluster": -0.81, "HSE06-D3(BJ)": -0.93, "rev-vdW-DF2": -0.82, "RPBE": 0.04, "ωB97M-V on a cluster": -0.89}, {"member": "Si₂Cl₆", "r²SCAN+rVV10": -1.03, "CCSD(T) on a cluster": -1.05, "HSE06-D3(BJ)": -1.15, "rev-vdW-DF2": -0.99, "RPBE": 0.4, "ωB97M-V on a cluster": -1.13}], "agreement": {"margin": 0.03, "all methods but CCSD(T) on a cluster and RPBE and ωB97M-V on a cluster": {"on_each_member's_sign": {"agree": 2, "disagree": 0}, "on_each_pair's_order": {"agree": 1, "disagree": 0}}, "all methods": {"on_each_member's_sign": {"agree": 0, "disagree": 2}, "on_each_pair's_order": {"agree": 0, "disagree": 1}}, "HSE06-D3(BJ) against r²SCAN+rVV10": {"on_each_member's_sign": {"agree": 2, "disagree": 0}, "on_each_pair's_order": {"agree": 1, "disagree": 0}, "mean_difference": -0.1, "mean_absolute_difference_as_percent_of_the_mean_size": 10.6, "mean_absolute_difference_in_changes_between_members_as_percent_of_their_mean_size": 22.2}, "rev-vdW-DF2 against r²SCAN+rVV10": {"on_each_member's_sign": {"agree": 2, "disagree": 0}, "on_each_pair's_order": {"agree": 1, "disagree": 0}, "mean_difference": 0.035, "mean_absolute_difference_as_percent_of_the_mean_size": 3.7, "mean_absolute_difference_in_changes_between_members_as_percent_of_their_mean_size": 5.6}, "CCSD(T) on a cluster against r²SCAN+rVV10": {"on_each_member's_sign": {"agree": 2, "disagree": 0}, "on_each_pair's_order": {"agree": 1, "disagree": 0}, "mean_difference": 0.01, "mean_absolute_difference_as_percent_of_the_mean_size": 3.2, "mean_absolute_difference_in_changes_between_members_as_percent_of_their_mean_size": 33.3}, "RPBE against r²SCAN+rVV10": {"on_each_member's_sign": {"agree": 0, "disagree": 2}, "on_each_pair's_order": {"agree": 0, "disagree": 1}, "mean_difference": 1.16, "mean_absolute_difference_as_percent_of_the_mean_size": 123.4, "mean_absolute_difference_in_changes_between_members_as_percent_of_their_mean_size": 300.0}, "ωB97M-V on a cluster against r²SCAN+rVV10": {"on_each_member's_sign": {"agree": 2, "disagree": 0}, "on_each_pair's_order": {"agree": 1, "disagree": 0}, "mean_difference": -0.07, "mean_absolute_difference_as_percent_of_the_mean_size": 7.4, "mean_absolute_difference_in_changes_between_members_as_percent_of_their_mean_size": 33.3}}}, {"quantity": "the reaction energy, in eV", "methods_and_checks": ["Plane-wave PAW DFT on slabs in VASP 6.6.1, with no zero-point terms. A learned potential proposed the structures, r²SCAN+rVV10 converged them, and any other method is a single point on those. This sort of step missed our check against measurements. Against 4 measured apparent activation energies, of silanes with silica's OH and of water with Al–CH₃, with zero-point terms added, r²SCAN+rVV10 was off by 0.27 eV on average (31% of their mean size), and too low in 2. On the same structures the error was 0.26 eV (30%) in HSE06-D3(BJ), 0.28 eV (33%) in rev-vdW-DF2, 0.48 eV (56%) in RPBE. Of 5 differences over 0.3 eV between those cases, r²SCAN+rVV10 had the right sign in 3, and was off by 0.45 eV (55%) on average. One reference was measured in supercritical CO₂, and one is our slope through two measured rates. No barrier of a metal precursor, or on a nitride, was checked. As a rough test of energies, one molecule's ligand exchanges in r²SCAN+rVV10 released this share of a whole cycle's measured heat, which includes the film's condensation: 72% for Al₂O₃. These checks, and any counts of repeated searches, are from calculations in our DFT code, another code. On our DFT code's structures for 81 cases, VASP's barriers and energies differed from that code's by a mean 0.016 eV in r²SCAN+rVV10 (1.4% of their mean size), by 0.009 eV or less in HSE06-D3(BJ) and RPBE (under 1%), and by 0.031 eV in rev-vdW-DF2 (3%). In the 38 quickest of 64 cases that were repeated whole, r²SCAN+rVV10's values differed by a median 0.013 eV (1%). But three of those searches ended with another path or site, and had values up to fourfold, or 1.5 eV, apart. RPBE has no dispersion term, so can put a state that dispersion binds, as it does a large adsorbed molecule, far too high. The methods' agreement is therefore also counted without it. A value “on a cluster” is a hybrid's on the slab, corrected to the named method on a cluster that is cut from it, and so isn't independent of that hybrid's."], "members": [{"member": "SiH₂Cl₂", "note": "Its own record lists a doubt.", "r²SCAN+rVV10": 0.0, "HSE06-D3(BJ)": -0.08, "rev-vdW-DF2": -0.02, "RPBE": 0.29}, {"member": "Si₂Cl₆", "r²SCAN+rVV10": -0.42, "HSE06-D3(BJ)": -0.55, "rev-vdW-DF2": -0.4, "RPBE": 0.31}], "agreement": {"margin": 0.03, "all methods but RPBE": {"on_each_member's_sign": {"agree": 1, "disagree": 0, "too_close_to_tell": 1}, "on_each_pair's_order": {"agree": 1, "disagree": 0}}, "all methods": {"on_each_member's_sign": {"agree": 0, "disagree": 2}, "on_each_pair's_order": {"agree": 0, "disagree": 0, "too_close_to_tell": 1}}, "HSE06-D3(BJ) against r²SCAN+rVV10": {"on_each_member's_sign": {"agree": 1, "disagree": 0, "too_close_to_tell": 1}, "on_each_pair's_order": {"agree": 1, "disagree": 0}, "mean_difference": -0.105, "mean_absolute_difference_as_percent_of_the_mean_size": 50.0, "mean_absolute_difference_in_changes_between_members_as_percent_of_their_mean_size": 11.9}, "rev-vdW-DF2 against r²SCAN+rVV10": {"on_each_member's_sign": {"agree": 1, "disagree": 0, "too_close_to_tell": 1}, "on_each_pair's_order": {"agree": 1, "disagree": 0}, "mean_difference": 0.0, "mean_absolute_difference_as_percent_of_the_mean_size": 9.5, "mean_absolute_difference_in_changes_between_members_as_percent_of_their_mean_size": 9.5}, "RPBE against r²SCAN+rVV10": {"on_each_member's_sign": {"agree": 0, "disagree": 1, "too_close_to_tell": 1}, "on_each_pair's_order": {"agree": 0, "disagree": 0, "too_close_to_tell": 1}, "mean_difference": 0.51, "mean_absolute_difference_as_percent_of_the_mean_size": 242.9, "mean_absolute_difference_in_changes_between_members_as_percent_of_their_mean_size": 104.8}}}]}